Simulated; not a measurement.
{"formula": "Zr2Pt2Zn", "space_group": "P4/mbm", "property": "Bader charges", "method": {"name": "r²SCAN, with Bader's analysis of the density", "program": "our DFT code", "known_error": "In our tests on over 100 crystals, our DFT code's and VASP's mean charges of an element differed by 0.01 e in the median, and by about 0.3 e at most, in perchlorates, where our DFT code's match a calculation with all the electrons."}, "notes": ["A Bader charge is not an oxidation state: in a salt it's usually smaller, and in an alloy it also counts how the atoms share the space.", "Our own script averages the atoms' charges, and gives any maximum of the density on a bond between two like atoms of a non-metal or metalloid to those atoms.", "Electrons between the atoms, as in an electride, count as an atom's unless the density has a maximum there.", "The values leave out spin–orbit coupling."], "structure": {"cell": {"a": 7.422, "c": 3.392}, "sites": [["Zr", "4g", 0.1709, 0.6709, 0], ["Pt", "4h", 0.3678, 0.8678, 0.5], ["Zn", "2b", 0, 0, 0.5]], "relaxed_in": "r²SCAN", "starting_structure": "a calculated one from the Alexandria database"}, "values": {"mean_charges_e": {"Zr": 1.77, "Pt": -1.73, "Zn": -0.07}, "mean_basin_volumes_Å3": {"Zr": 13.6, "Pt": 24.1, "Zn": 18.0}}, "ground_state": {"method": "r²SCAN", "program": "our DFT code", "energy_above_hull_meV_per_atom": 110, "magnetic_order": "none"}, "run_times": {"this_property": ["Our DFT code, r²SCAN single point with Bader charges (10 atoms, 450 k-points): 30 s on 4 vCPUs (AMD EPYC)."]}}